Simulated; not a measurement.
{"material": "amorphous SiO₂/largely crystalline HfO₂ with an oxide layer of 50% W and 50% Zr", "family": "dipole layers between amorphous silica and largely crystalline hafnia", "design": {"dopant": "W", "codopant": "Zr", "share": 50}, "added_cations_1e14_per_cm2": {"W": 3.63, "Zr": 3.63}, "method": "Learned potentials made this structure. NEP89 quenched the two films, and PET-MAD relaxed them, and then, with every mass set to 25 u, melted the middle of the stack at 5000 K, held it at 3200 K for 4.5 ps, cooled it to 1400 K in 9 ps and then to 100 K, and relaxed it. r²SCAN at 500 eV (PAW, Γ point, dipole correction) then relaxed it for up to 12 steps, towards 0.12 eV/Å. Atoms tagged 0 stayed where the potentials put them, and those tagged 2 moved as one body. The undoped stacks' and crystalline oxides' values were calculated beforehand in the DFT code, with the same PAW files. A threshold shift is the vacuum step of a blank, which is the same stack with a layer of HfO₂, less this stack's.", "check_against_measurements": "This method missed its check: for six elements, differences between mean shifts were 0.32 V off, where 0.25 was allowed and predicting no change gives 0.44. That supports a large change's direction, and not its size. The other quantities are unchecked. No measured shift was compared for W. No measured shift was compared for Zr.", "limits": "There is no silicon channel, gate metal or fixed charge, and the layer was put at the interface by hand. The potentials have no explicit long-range electrostatics. PET-MAD's energies favour large dipoles more than r²SCAN's do, so it probably exaggerates differences between layers. The slab's free faces can set its gap. The melt's height is fixed by an assumed volume for each oxide, which the added thickness mostly repeats.", "note": "This is one small glass. Its step scatters from glass to glass by 0.6 to 1.2 V, depending on the layer, so only the mean of many is a prediction. A state's shares are as the DFT code divides it among the atoms, and another division would give other shares.", "zero_of_the_shifts": "The blank only adds HfO₂ to HfO₂, which should shift nothing, yet its vacuum step lies 0.26 ± 0.05 V from that of the stack with no layer, for an unknown cause. So the zero of these shifts is unsure by about that much, and those from the blank were mostly more negative than the measured ones. This layer's mean shift is negative from the blank and positive from the stack with no layer, so the calculation doesn't show which way it moves a threshold.", "threshold_shift_of_all_cells_V": {"mean": -0.053, "standard_error": 0.065, "cells": 128, "mean_from_the_stack_with_no_layer": 0.211}, "r2SCAN": {"vacuum_step_hafnia_less_silica_eV": -1.074, "slab_gap_eV": 3.168, "highest_filled_state_shares": {"O": 0.95, "Si": 0.0, "Hf": 0.05, "Zr": 0.0, "W": 0.0}, "lowest_empty_state_shares": {"O": 0.4, "Si": 0.01, "Hf": 0.02, "Zr": 0.04, "W": 0.53}, "threshold_shift_V": -0.354, "largest_force_left_eV_per_angstrom": 0.102, "dopants": {"W": {"effective_coordination_number": 4.28, "oxygen_bond_angstrom": 1.816, "share_of_its_oxygens_on_Si": 0.17, "share_of_its_oxygens_on_Hf": 0.5}, "Zr": {"effective_coordination_number": 5.21, "oxygen_bond_angstrom": 2.062, "share_of_its_oxygens_on_Si": 0.27, "share_of_its_oxygens_on_Hf": 0.5}}, "Si_O_Si_bridges": 42, "oxygens_on_one_Si": 12, "O_O_bonds": 0}, "structure_from_the_learned_potentials": {"cell_angstrom": [10.5, 10.5, 30.0], "elements": "O Si Si Si O O O Si O O O Si Si O Si O Si Si Si O Si O O Si O O O Si Si O O O O O Si O O Si O O Si O O O O Si O O Si O O O O Si O Si O O O Si Si O O Si O O O O O O O O O O O O O O O Hf O O O Hf O O O Hf O O Hf O Hf O O O O Hf O O O Hf O O Hf O O Hf Hf Hf O O O Hf O Hf O O O O O Hf Hf Hf Hf O O O Hf Hf O O Hf O O O Hf Hf Hf O Hf O O O O O O O O Zr O O Zr W O O O Zr O O O O W O W O Zr W O O O O", "tags": "0011110000011011100100011010011000111010011111001101010011111000110111101221211111121212122121112112222112212112212122121212211112221222112122211111111111111111111111111111", "positions_angstrom": [[3.377, 3.662, 5.909], [4.443, 4.417, 6.893], [7.307, 6.801, 8.96], [5.783, 3.204, 12.222], [6.258, 8.99, 13.186], [2.302, 7.192, 11.664], [4.053, 10.207, 8.357], [3.452, 9.07, 7.354], [10.32, 10.194, 5.722], [0.429, 7.787, 7.006], [9.6, 4.135, 7.22], [4.859, 8.634, 12.418], [4.8, 10.162, 9.827], [0.727, 4.237, 5.265], [6.626, 0.044, 16.445], [3.842, 0.771, 10.542], [0.763, 7.466, 11.278], [1.226, 7.245, 8.354], [0.24, 4.218, 8.339], [2.862, 5.028, 13.127], [5.361, 7.169, 6.837], [0.87, 9.965, 8.177], [9.397, 2.346, 5.232], [7.82, 8.532, 13.0], [1.003, 1.184, 9.92], [4.699, 8.564, 6.45], [7.059, 2.297, 12.571], [9.644, 3.925, 5.633], [10.428, 0.563, 8.852], [0.272, 8.717, 12.119], [9.072, 0.092, 9.567], [4.219, 6.012, 6.77], [7.773, 5.666, 7.864], [6.551, 6.678, 5.845], [2.363, 1.48, 10.791], [5.361, 3.208, 10.644], [10.168, 3.923, 9.821], [0.819, 9.331, 6.677], [6.441, 10.321, 9.683], [2.749, 7.837, 8.192], [1.814, 3.294, 6.112], [7.789, 6.894, 12.842], [4.565, 2.606, 13.117], [9.978, 9.429, 20.18], [8.771, 8.938, 14.265], [3.437, 6.128, 12.014], [6.019, 4.172, 6.5], [0.948, 5.666, 8.45], [7.892, 9.576, 9.998], [8.148, 8.18, 9.159], [9.992, 1.498, 7.599], [8.501, 4.508, 11.861], [1.41, 1.772, 5.701], [4.012, 3.872, 10.022], [2.364, 9.515, 6.226], [7.235, 5.285, 6.355], [4.595, 7.052, 12.67], [2.699, 3.046, 10.494], [0.628, 7.842, 9.721], [10.084, 4.494, 11.351], [7.323, 5.653, 11.928], [4.112, 3.984, 8.417], [5.928, 7.349, 8.365], [10.37, 1.303, 6.017], [7.074, 6.11, 10.4], [0.09, 3.427, 12.423], [1.483, 3.366, 7.709], [8.111, 9.188, 11.544], [4.761, 8.841, 10.8], [0.031, 6.027, 11.487], [3.867, 5.352, 10.679], [8.346, 4.826, 5.238], [10.199, 6.223, 18.784], [3.382, 5.344, 22.951], [10.381, 0.094, 22.948], [8.638, 1.306, 21.121], [6.881, 7.872, 22.761], [3.721, 2.078, 18.965], [6.111, 4.785, 12.576], [3.272, 7.879, 20.566], [8.749, 3.805, 20.34], [1.381, 1.159, 21.074], [1.57, 8.358, 19.44], [10.382, 3.87, 24.337], [4.292, 7.571, 18.899], [8.63, 2.577, 24.708], [1.568, 3.486, 19.861], [1.631, 1.207, 23.231], [6.194, 0.865, 15.136], [5.131, 7.829, 24.716], [3.382, 3.869, 24.333], [5.055, 6.888, 21.193], [5.133, 1.206, 23.231], [0.36, 3.289, 17.286], [1.698, 6.608, 21.153], [3.312, 6.415, 15.368], [3.38, 2.618, 22.747], [8.926, 2.563, 13.254], [1.668, 0.56, 17.667], [1.635, 5.017, 24.768], [3.381, 0.091, 22.945], [8.631, 6.462, 23.248], [1.631, 2.576, 24.701], [6.868, 1.39, 19.305], [2.372, 3.41, 17.978], [8.632, 10.273, 24.765], [10.382, 5.346, 22.955], [6.793, 7.594, 20.625], [10.38, 9.126, 24.343], [1.285, 10.358, 19.559], [6.586, 9.47, 20.079], [5.132, 2.576, 24.703], [10.374, 2.622, 22.75], [10.065, 1.519, 16.571], [5.132, 5.016, 24.766], [10.464, 7.398, 20.379], [10.372, 7.873, 22.762], [8.629, 7.83, 24.723], [0.604, 5.206, 14.951], [6.88, 2.62, 22.748], [5.427, 5.704, 16.76], [8.631, 1.21, 23.233], [7.0, 2.899, 20.637], [5.134, 6.458, 23.244], [6.883, 3.869, 24.336], [1.849, 5.406, 17.175], [7.06, 6.412, 18.964], [2.92, 3.517, 15.779], [4.995, 0.418, 19.4], [3.382, 9.125, 24.34], [6.884, 5.345, 22.953], [1.633, 10.272, 24.762], [10.308, 2.606, 20.569], [5.13, 10.272, 24.762], [1.629, 7.83, 24.715], [8.633, 5.018, 24.768], [3.618, 6.437, 17.502], [3.747, 3.211, 20.7], [6.882, 9.124, 24.342], [6.354, 3.679, 18.623], [1.632, 6.459, 23.245], [6.882, 0.092, 22.948], [3.379, 7.87, 22.759], [8.606, 6.877, 21.122], [8.499, 8.674, 18.128], [3.388, 9.893, 20.157], [8.133, 0.514, 17.033], [2.628, 8.441, 16.938], [10.048, 1.266, 18.921], [8.374, 0.011, 19.331], [8.256, 4.722, 16.878], [9.36, 7.021, 16.145], [10.278, 5.327, 17.079], [1.984, 9.866, 16.105], [5.387, 4.123, 20.958], [3.916, 9.736, 13.109], [1.99, 1.047, 12.305], [0.65, 10.365, 13.197], [6.966, 8.973, 16.058], [0.823, 0.918, 15.13], [5.458, 10.5, 17.531], [10.356, 9.681, 16.559], [8.819, 8.68, 16.333], [1.533, 9.025, 14.587], [2.362, 4.995, 14.909], [3.642, 4.751, 18.742], [4.568, 0.854, 14.031], [6.78, 5.13, 17.786], [9.494, 0.805, 12.837], [9.065, 2.505, 15.204], [5.046, 1.574, 21.12], [3.412, 0.357, 15.589]]}, "structure_after_r2SCAN": {"cell_angstrom": [10.5, 10.5, 30.0], "elements": "O Si Si Si O O O Si O O O Si Si O Si O Si Si Si O Si O O Si O O O Si Si O O O O O Si O O Si O O Si O O O O Si O O Si O O O O Si O Si O O O Si Si O O Si O O O O O O O O O O O O O O O Hf O O O Hf O O O Hf O O Hf O Hf O O O O Hf O O O Hf O O Hf O O Hf Hf Hf O O O Hf O Hf O O O O O Hf Hf Hf Hf O O O Hf Hf O O Hf O O O Hf Hf Hf O Hf O O O O O O O O Zr O O Zr W O O O Zr O O O O W O W O Zr W O O O O", "tags": "0011110000011011100100011010011000111010011111001101010011111000110111101221211111121212122121112112222112212112212122121212211112221222112122211111111111111111111111111111", "positions_angstrom": [[3.377, 3.662, 5.909], [4.443, 4.417, 6.893], [7.314, 6.813, 8.943], [5.694, 3.259, 12.191], [6.123, 8.884, 13.097], [2.206, 7.301, 11.58], [4.053, 10.207, 8.357], [3.452, 9.07, 7.354], [10.32, 10.194, 5.722], [0.429, 7.787, 7.006], [9.6, 4.135, 7.22], [4.714, 8.576, 12.386], [4.774, 10.151, 9.83], [0.727, 4.237, 5.265], [6.126, -0.019, 16.157], [3.82, 0.76, 10.582], [0.654, 7.502, 11.218], [1.226, 7.245, 8.354], [0.24, 4.218, 8.339], [2.524, 5.06, 12.966], [5.361, 7.169, 6.837], [0.87, 9.965, 8.177], [9.397, 2.346, 5.232], [7.686, 8.538, 12.921], [0.971, 1.114, 10.002], [4.699, 8.564, 6.45], [6.95, 2.315, 12.441], [9.644, 3.925, 5.633], [10.428, 0.563, 8.852], [0.098, 8.745, 12.022], [9.051, 0.098, 9.532], [4.219, 6.012, 6.77], [7.773, 5.666, 7.864], [6.551, 6.678, 5.845], [2.346, 1.484, 10.811], [5.296, 3.278, 10.61], [10.168, 3.912, 9.816], [0.819, 9.331, 6.677], [6.403, 10.323, 9.652], [2.749, 7.837, 8.192], [1.814, 3.294, 6.112], [7.797, 6.899, 12.824], [4.434, 2.738, 13.05], [9.442, 9.489, 19.988], [8.562, 9.092, 14.183], [3.248, 6.15, 11.954], [6.019, 4.172, 6.5], [0.948, 5.666, 8.45], [7.86, 9.587, 9.94], [8.146, 8.2, 9.097], [9.992, 1.498, 7.599], [8.482, 4.503, 11.832], [1.41, 1.772, 5.701], [3.939, 3.901, 10.003], [2.364, 9.515, 6.226], [7.235, 5.285, 6.355], [4.432, 6.996, 12.644], [2.641, 3.032, 10.449], [0.538, 7.858, 9.662], [10.078, 4.498, 11.339], [7.312, 5.665, 11.911], [4.112, 3.984, 8.417], [5.928, 7.349, 8.365], [10.37, 1.303, 6.017], [7.091, 6.139, 10.388], [0.075, 3.438, 12.418], [1.483, 3.366, 7.709], [8.005, 9.182, 11.481], [4.685, 8.82, 10.765], [-0.021, 6.044, 11.453], [3.707, 5.378, 10.626], [8.346, 4.826, 5.238], [9.702, 6.207, 18.557], [2.825, 5.385, 22.697], [9.824, 0.134, 22.694], [8.082, 1.343, 20.874], [6.324, 7.913, 22.507], [3.243, 2.088, 18.694], [6.092, 4.821, 12.554], [2.714, 7.925, 20.332], [8.21, 3.827, 20.086], [0.829, 1.167, 20.834], [1.009, 8.413, 19.214], [9.825, 3.911, 24.083], [3.736, 7.521, 18.69], [8.073, 2.618, 24.454], [1.046, 3.46, 19.62], [1.074, 1.248, 22.976], [5.641, 0.776, 14.857], [4.574, 7.87, 24.462], [2.825, 3.91, 24.079], [4.504, 6.925, 20.955], [4.576, 1.247, 22.977], [-0.187, 3.293, 17.1], [1.138, 6.645, 20.899], [2.734, 6.47, 15.18], [2.823, 2.659, 22.493], [8.782, 2.607, 13.113], [1.19, 0.783, 17.47], [1.078, 5.058, 24.513], [2.824, 0.132, 22.691], [8.074, 6.503, 22.994], [1.074, 2.617, 24.447], [6.339, 1.412, 19.037], [1.834, 3.337, 17.714], [8.075, 10.314, 24.51], [9.825, 5.387, 22.701], [6.235, 7.602, 20.364], [9.824, 9.167, 24.089], [0.732, 10.408, 19.312], [6.042, 9.486, 19.846], [4.574, 2.616, 24.449], [9.817, 2.663, 22.496], [9.582, 1.504, 16.412], [4.575, 5.057, 24.512], [9.909, 7.442, 20.13], [9.816, 7.914, 22.508], [8.072, 7.871, 24.469], [0.09, 5.204, 14.701], [6.323, 2.661, 22.494], [4.862, 5.687, 16.504], [8.074, 1.251, 22.979], [6.451, 2.926, 20.377], [4.577, 6.499, 22.99], [6.326, 3.91, 24.082], [1.324, 5.364, 16.911], [6.507, 6.446, 18.679], [2.404, 3.505, 15.544], [4.471, 0.441, 19.128], [2.825, 9.166, 24.086], [6.326, 5.386, 22.699], [1.076, 10.313, 24.508], [9.764, 2.642, 20.327], [4.573, 10.313, 24.508], [1.072, 7.871, 24.461], [8.076, 5.059, 24.514], [3.087, 6.395, 17.293], [3.213, 3.236, 20.425], [6.325, 9.165, 24.088], [5.874, 3.712, 18.363], [1.075, 6.5, 22.991], [6.325, 0.133, 22.694], [2.822, 7.911, 22.505], [8.049, 6.91, 20.864], [8.023, 8.667, 17.987], [2.857, 9.923, 19.882], [7.644, 0.453, 16.754], [2.187, 8.541, 16.826], [9.496, 1.282, 18.692], [7.824, 0.025, 19.144], [7.734, 4.801, 16.56], [8.952, 7.091, 15.98], [9.765, 5.324, 16.847], [1.521, 9.938, 15.985], [4.852, 4.148, 20.693], [3.73, 9.635, 13.078], [2.02, 1.102, 12.378], [0.412, 10.427, 13.045], [6.562, 8.914, 15.827], [0.343, 0.934, 14.94], [4.997, 10.435, 17.286], [9.962, 9.731, 16.541], [8.404, 8.737, 16.203], [1.113, 9.058, 14.482], [1.853, 5.008, 14.699], [3.087, 4.709, 18.513], [3.963, 0.95, 13.811], [6.26, 5.16, 17.499], [9.339, 0.878, 12.526], [8.639, 2.524, 15.042], [4.52, 1.593, 20.862], [2.916, 0.46, 15.45]]}, "run_times": ["melt and quench of 2 cells with the learned potential PET-MAD, 64 runs (172 atoms): 2,809 to 6,011 s each on 4 vCPUs (AMD EPYC, Intel Xeon).", "r²SCAN relaxation, 128 runs (172 atoms): 131 to 934 s each on 16 vCPUs (AMD EPYC, Intel Xeon).", "HSE06 single point, 4 runs (172 atoms): 763 to 1,164 s each on 16 vCPUs (Intel Xeon)."]}